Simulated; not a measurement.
{"formula": "Ba2SrSbO6", "space_group": "R-3", "property": "Bader charges", "method": {"name": "r²SCAN, with Bader's analysis of the density", "program": "our DFT code", "known_error": "In our tests on over 100 crystals, our DFT code's and VASP's mean charges of an element differed by 0.01 e in the median, and by about 0.3 e at most, in perchlorates, where our DFT code's match a calculation with all the electrons."}, "notes": ["A Bader charge is not an oxidation state: in a salt it's usually smaller, and in an alloy it also counts how the atoms share the space.", "Our own script averages the atoms' charges, and gives any maximum of the density on a bond between two like atoms of a non-metal or metalloid to those atoms.", "Electrons between the atoms, as in an electride, count as an atom's unless the density has a maximum there.", "The values leave out spin–orbit coupling.", "The remaining notes are on the crystal's structure and ground state.", "r²SCAN can give a metal moments that are too large, or that the real one lacks, and can choose the wrong order."], "caution": "The crystal's structure or ground state is in some doubt; see the notes after the results.", "values": {"mean_charges_e": {"Ba": 1.6, "Sr": 1.59, "Sb": 3.05, "O": -1.31}, "mean_basin_volumes_Å3": {"Ba": 24.3, "Sr": 15.5, "Sb": 8.8, "O": 15.1}}, "structure": {"cell": {"a": 6.194, "c": 14.769}, "sites": [["Ba", "6c", 0, 0, 0.2535], ["Sr", "3a", 0, 0, 0], ["Sb", "3b", 0, 0, 0.5], ["O", "18f", 0.0388, 0.4586, 0.244]], "relaxed_in": "r²SCAN", "starting_structure": "a calculated one from the Alexandria database"}, "ground_state": {"method": "r²SCAN", "program": "our DFT code", "energy_above_hull_meV_per_atom": 46, "magnetic_order": "ferromagnetic", "kind_of_order_is_decided_in_this_method": false}, "notes_on_the_results": {"notes": ["The remaining notes are on the crystal's structure and ground state.", "The crystal's carriers and moments are those of holes in its anions' p bands. A functional without exact exchange spreads such holes too far, and so can a hybrid on the same symmetric structure. A real crystal would probably trap them, on single anions or in bonds between two, and not be a magnetic metal."]}, "run_times": {"this_property": ["Our DFT code, r²SCAN single point with Bader charges (10 atoms, 8×8×8 k-mesh, spin-polarised): 27 s on 16 vCPUs (AMD EPYC)."]}}